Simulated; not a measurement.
{"formula": "Pt3InGa2", "space_group": "P2_1/m", "property": "Bader charges", "method": {"name": "r²SCAN, with Bader's analysis of the density", "program": "our DFT code", "known_error": "In our tests on over 100 crystals, our DFT code's and VASP's mean charges of an element differed by 0.01 e in the median, and by about 0.3 e at most, in perchlorates, where our DFT code's match a calculation with all the electrons."}, "notes": ["A Bader charge is not an oxidation state: in a salt it's usually smaller, and in an alloy it also counts how the atoms share the space.", "Our own script averages the atoms' charges, and gives any maximum of the density on a bond between two like atoms of a non-metal or metalloid to those atoms.", "Electrons between the atoms, as in an electride, count as an atom's unless the density has a maximum there.", "The values leave out spin–orbit coupling."], "values": {"mean_charges_e": {"Pt": -0.82, "In": 0.9, "Ga": 0.78}, "mean_basin_volumes_Å3": {"Pt": 21.1, "In": 17.0, "Ga": 12.1}}, "structure": {"cell": {"a": 6.819, "b": 4.009, "c": 7.956, "beta": 106.29}, "sites": [["Pt", "2e", 0.1109, 0.25, 0.1324], ["Pt", "2e", 0.2151, 0.25, 0.4961], ["Pt", "2e", 0.3456, 0.25, 0.8617], ["In", "2e", 0.5271, 0.25, 0.3332], ["Ga", "2e", 0.7287, 0.25, 0.9734], ["Ga", "2e", 0.965, 0.25, 0.6827]], "relaxed_in": "r²SCAN", "starting_structure": "a calculated one from the Alexandria database"}, "ground_state": {"method": "r²SCAN", "program": "our DFT code", "energy_above_hull_meV_per_atom": 58, "magnetic_order": "none"}, "run_times": {"this_property": ["Our DFT code, r²SCAN single point with Bader charges (12 atoms, 420 k-points): 19 s on 16 vCPUs (AMD EPYC)."]}}